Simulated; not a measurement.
{"formula": "ThO2", "space_group": "Fm-3m", "property": "relaxed structure and ground state", "method": {"name": "RPBE", "program": "dft", "in_general": "The crystal is relaxed with density functional theory in a plane-wave PAW code, using RPBE, a GGA functional, with spin. DFT starts from a learned potential's guess (PET-MAD or PET-OMat) where that lies near the starting structure, and from the starting structure too where the guess goes far. A few collinear magnetic orders are tried wherever a moment survives, and the relaxation keeps the starting symmetry unless such an order lowers it. All this is at 0 K, for perfectly ordered crystals, without zero-point energy, spin–orbit coupling, a Hubbard U or long-range dispersion forces."}, "notes": ["Thorium has no stable isotope, so this crystal is radioactive."], "values": {"volume_Å3_per_atom": 15.03, "density_g_per_cm3": 9.72, "formation_energy_eV_per_atom": -3.693, "band_gap_eV": 4.49, "least_direct_gap_eV": 4.56, "magnetic_order": "none"}, "structure": {"cell": {"a": 5.65}, "sites": [["Th", "4a", 0, 0, 0], ["O", "8c", 0.25, 0.25, 0.25]], "relaxed_in": "RPBE", "starting_structure": "a measured one from the Crystallography Open Database", "before_relaxation": {"space_group": "Fm-3m", "cell": {"a": 5.592}, "sites": [["Th", "4a", 0, 0, 0], ["O", "8c", 0.25, 0.25, 0.25]]}}, "measured": ["Measured at an unlisted temperature: a = 5.592 Å (Hund and Dürrwächter, Zeitschrift für anorganische und allgemeine Chemie 265, 67, 1951; COD 1541590). The relaxed volume is 3.1% larger."], "notes_on_the_results": {"notes": ["Relaxed ThO₂: space group Fm-3m, 3 atoms in the primitive cell, 15.03 Å³ per atom, 9.72 g/cm³", "Neighbours: Th has 8 O at 2.45 Å [ThO₈ cube]. O has 4 Th at 2.45 Å. The shortest Th–Th distance is 4.00 Å.", "Formation energy: −3.693 eV per atom, from fcc Th (space group Fm-3m) and O₂ molecules.", "Magnetism: no moments survive from a start with parallel spins.", "Band gap (RPBE): 4.49 eV, indirect, from a point near k = (0.52, 0.52, 0) to a point near k = (0.66, 0.66, 0.03). At their nearest, the two edges' k-points lie 0.21 Å⁻¹ apart. The least direct gap is 4.56 eV, at a point near k = (0.6, 0.6, 0). Here k is in the reciprocal axes of the conventional cell."]}, "run_times": {"this_calculation": ["RPBE single point, 2 runs (3 atoms): 4 s (1,024 k-points) and 5 s (6×6×6 k-mesh, spin-polarised) on 4 vCPUs (Intel Xeon).", "RPBE relaxation (3 atoms, 6×6×6 k-mesh, 5 steps): 3 s on 4 vCPUs (AMD EPYC).", "RPBE single point with band energies, 3 runs (3 atoms, 6×6×6 k-mesh): from 4 s (bands at 70 k-points) to 4 s (bands at 22 k-points) on 4 vCPUs (Intel Xeon), summing to 12 s.", "Together these used 96 vCPU-seconds."]}}